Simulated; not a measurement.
{"material": "amorphous Si₈₁B₁₉ oxide", "nominal_atomic_percent": {"B": 6.54, "O": 65.58, "Si": 27.88}, "how_its_cells_were_made": "The learned potential PET-MAD-S 1.6 cooled 6 melts of about 99 atoms (starting temperature 4400 to 4500 K) at 120 K/ps, with its pressure corrected to DFT's, to 45% of their starting temperature, and then to 300 K in a few ps. VASP, in r²SCAN+rVV10 without spin, then relaxed each glass's atoms and volume at 0 K. Springs kept the hot anions from pairing. So fast a quench leaves more disorder than a real glass has, and the composition may really crystallise or unmix.", "cell": "Number 4 of 6. One cell's values scatter about the glass's.", "atoms_in_the_cell": {"B": 6, "O": 65, "Si": 28}, "structure": {"method": "A learned potential's quench, last relaxed in r²SCAN+rVV10 by our DFT code.", "cubic_cell_side_angstrom": 11.485, "positions_angstrom": {"B": [[5.35, 2.75, 8.3], [11.07, 2.08, 6.44], [10.99, 1.37, 2.26], [7.59, 1.64, 3.22], [5.27, 4.81, 4.76], [1.82, 10.36, 3.98]], "O": [[7.68, 9.45, 4.92], [4.37, 3.56, 7.84], [4.35, 5.47, 0.72], [9.61, 10.95, 5.76], [0.52, 8.17, 7.02], [9.91, 8.08, 5.01], [7.7, 6.93, 5.69], [5.91, 4.98, 3.58], [0.58, 7.38, 2.98], [10.59, 8.6, 10.71], [2.0, 2.45, 3.98], [7.63, 5.22, 1.73], [2.37, 9.58, 2.95], [5.33, 0.78, 0.2], [4.8, 5.9, 5.45], [8.41, 8.87, 7.34], [4.04, 10.14, 10.63], [5.82, 3.2, 1.5], [2.61, 8.73, 8.81], [7.59, 2.21, 11.35], [4.23, 7.59, 10.69], [5.01, 3.54, 5.22], [1.84, 8.69, 11.25], [1.09, 6.62, 9.07], [2.4, 11.39, 4.61], [8.99, 7.38, 1.0], [1.71, 1.43, 11.39], [6.25, 7.34, 1.04], [10.97, 1.77, 10.05], [0.51, 9.89, 4.15], [6.07, 11.29, 9.33], [8.01, 1.58, 8.83], [2.71, 4.45, 6.09], [3.24, 1.82, 6.16], [2.85, 6.91, 7.04], [0.08, 9.45, 1.49], [11.44, 4.34, 9.63], [7.04, 1.0, 2.15], [0.38, 10.81, 10.65], [8.2, 4.22, 9.62], [10.55, 0.78, 3.42], [0.68, 1.35, 6.04], [3.74, 1.01, 9.63], [3.56, 3.24, 10.96], [7.83, 7.5, 3.18], [7.33, 11.18, 7.0], [7.32, 6.34, 8.11], [2.52, 6.48, 4.42], [0.12, 6.19, 5.37], [9.95, 2.05, 5.68], [6.27, 5.87, 10.42], [1.97, 5.27, 11.16], [2.57, 3.8, 1.81], [5.76, 1.7, 7.52], [11.04, 2.78, 7.59], [1.78, 2.57, 9.03], [8.09, 0.9, 4.23], [0.74, 4.76, 3.35], [0.14, 2.57, 2.2], [11.09, 6.2, 11.33], [9.82, 6.71, 7.25], [8.83, 6.73, 10.04], [7.7, 3.02, 3.27], [10.83, 0.73, 1.06], [5.94, 3.02, 9.5]], "Si": [[4.81, 0.03, 10.34], [3.13, 4.46, 0.45], [6.39, 1.78, 0.89], [8.3, 7.98, 4.61], [5.26, 6.6, 11.46], [7.51, 2.77, 9.83], [1.38, 3.39, 2.83], [3.83, 3.3, 6.33], [9.6, 0.76, 4.75], [7.64, 5.75, 9.58], [0.98, 6.2, 4.0], [0.68, 5.61, 10.27], [8.28, 7.22, 7.18], [0.2, 0.84, 11.18], [0.18, 2.86, 9.06], [3.19, 8.79, 10.34], [6.83, 0.65, 8.17], [6.74, 4.1, 2.51], [7.65, 6.85, 1.73], [1.74, 7.62, 7.98], [9.87, 7.23, 11.15], [2.71, 2.07, 10.26], [3.21, 5.98, 5.79], [10.85, 7.36, 6.17], [0.83, 8.96, 2.82], [8.29, 10.12, 6.27], [0.36, 9.38, 11.38], [2.04, 1.37, 5.19]]}}, "density": {"method": "The volume that VASP's r²SCAN+rVV10 gave after the learned potential's quench.", "known_error": "It was 4% from the measured density (root mean square) in 45 oxide glasses and dense films.", "g_per_cm3": 2.07}, "thermal_conductivity": {"method": "Calculated by the harmonic theory of Allen and Feldman, in r²SCAN+rVV10 without spin, by our plane-wave PAW DFT code. That relaxed the cell's atoms again at its volume, to 0.003 eV/Å, and found its force constants by perturbation theory, at 500 eV and Γ. They were interpolated to 4×4×4 wavevectors, with the long-ranged forces of the Born charges. A mode's diffusivity sums its couplings to the others by the heat flux, and we gave that sum's delta function a Gaussian's standard deviation of 1.6 meV, which is four spacings of the lower half of the modes. The modes have Bose–Einstein statistics, and the structure is frozen at every temperature. Anharmonicity, the long free paths of sound waves, any electrons' heat and a film's interfaces are left out.", "known_error": "It usually reads low, and it failed its check on films. For about 55 bulk oxide glasses at room temperature, it gave a median 0.8 of the measured value, and 0.65 to 1.1 for eight in ten. About a quarter of those were measured as diffusivities, which we multiplied by our own heat capacities. For 19 oxide and nitride films the median was 0.8 too, but that range was 0.5 to 1.6, and it predicted the changes between one laboratory's films no better than assuming none. In–Zn and In–Ga–Zn oxides read 0.45 to 0.75, and no oxide of Hf or Zr could be checked. Other temperatures are nearly unchecked, and the cold values can be much lower still, as Si₃N₄'s was at 100 K.", "at_300_k_w_per_m_k": 0.787, "along_x_y_and_z_at_300_k_w_per_m_k": [0.655, 0.865, 0.842], "by_temperature_w_per_m_k": {"100 K": 0.392, "150 K": 0.541, "200 K": 0.648, "250 K": 0.727, "300 K": 0.787, "400 K": 0.871, "500 K": 0.925, "600 K": 0.96}}, "dielectric_response": {"method": "Perturbation theory in r²SCAN+rVV10 by our DFT code, on a shifted 2×2×2 mesh, with the ions' part from the harmonic modes at Γ. One soft mode can dominate that part in a cell.", "known_error": "These weren't themselves checked against measurements. In 356 oxide cells both constants were a median 2% above those of a method in VASP, whose static constant erred by about 25% against measured oxides. That one was 1.6 to 1.8 times too high for five of nine films with much La or Zr, and only 0.4 to 0.6 of the four highest measured constants, those of Nb₂O₅, SrTa₂O₆, LaLuO₃ and a bismuth borate.", "electronic_dielectric_constant": 2.08, "static_dielectric_constant": 3.51, "mean_born_charges_e": {"B": 2.08, "O": -1.56, "Si": 3.18}}, "run_times": ["r²SCAN+rVV10 relaxation, perturbation theory with a field and Allen–Feldman sums in our DFT code (99 atoms): 334 s on 16 vCPUs (AMD EPYC)."]}